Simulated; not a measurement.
{"material": "amorphous Si₆₃Al₂₈B₉ oxynitride with 37% N", "nominal_atomic_percent": {"Al": 11.06, "B": 3.55, "N": 22.38, "O": 38.12, "Si": 24.88}, "how_its_cells_were_made": "The learned potential PET-MAD-S 1.6 cooled 6 melts of about 99 atoms (starting temperature 3900 to 4300 K) at 110 to 120 K/ps, with its pressure corrected to DFT's, to 45% of their starting temperature, and then to 300 K in a few ps. VASP, in r²SCAN+rVV10 without spin, then relaxed each glass's atoms and volume at 0 K. Springs kept the hot anions from pairing. So fast a quench leaves more disorder than a real glass has, and the composition may really crystallise or unmix.", "caution": "Some of these results are doubtful; see the notes after them.", "cell": "Number 2 of 6. One cell's values scatter about the glass's.", "atoms_in_the_cell": {"Al": 11, "B": 4, "N": 23, "O": 38, "Si": 25}, "structure": {"method": "A learned potential's quench, last relaxed in r²SCAN+rVV10 by our DFT code.", "cubic_cell_side_angstrom": 10.682, "positions_angstrom": {"Al": [[3.09, 0.21, 2.9], [9.86, 3.46, 6.71], [9.61, 10.34, 0.84], [9.47, 0.47, 9.06], [10.51, 5.37, 9.11], [10.1, 4.48, 1.02], [7.32, 6.92, 4.63], [1.91, 2.79, 1.65], [4.48, 6.36, 6.02], [3.34, 8.19, 1.06], [8.97, 6.68, 0.09]], "B": [[8.58, 0.03, 3.44], [9.26, 5.95, 6.71], [6.83, 9.43, 4.9], [7.65, 8.27, 9.1]], "N": [[2.13, 1.88, 0.08], [3.54, 4.85, 6.61], [8.73, 3.13, 1.31], [4.99, 1.17, 10.4], [0.32, 3.38, 2.47], [6.48, 9.1, 8.88], [9.37, 9.82, 2.59], [6.87, 3.12, 10.36], [3.11, 5.63, 9.27], [10.2, 5.22, 7.34], [2.0, 3.03, 8.25], [7.53, 7.66, 10.42], [9.02, 1.42, 3.47], [6.23, 8.32, 4.25], [10.23, 9.73, 9.93], [8.14, 0.76, 10.43], [7.11, 3.48, 3.57], [1.71, 0.08, 7.06], [4.34, 3.89, 4.14], [4.49, 7.88, 10.32], [0.91, 4.42, 10.4], [9.55, 3.72, 4.91], [2.9, 4.37, 1.51]], "O": [[10.45, 7.07, 9.67], [8.42, 3.15, 7.7], [0.3, 5.74, 3.85], [10.53, 9.78, 5.1], [6.26, 1.74, 8.06], [10.12, 2.27, 9.54], [4.13, 7.84, 2.51], [1.7, 3.88, 4.71], [9.6, 0.15, 7.39], [7.62, 10.35, 4.31], [4.56, 3.5, 8.86], [1.4, 10.63, 3.2], [0.51, 8.1, 3.1], [2.66, 8.19, 8.26], [6.7, 9.47, 6.29], [3.29, 2.04, 2.57], [3.77, 7.6, 5.1], [5.98, 5.77, 4.98], [4.15, 10.04, 3.94], [6.16, 3.62, 6.2], [3.08, 2.21, 5.99], [6.64, 1.42, 1.87], [8.68, 8.14, 8.25], [8.65, 7.01, 3.56], [7.74, 1.77, 5.7], [4.97, 7.31, 7.58], [6.19, 9.72, 0.87], [9.9, 6.2, 1.55], [2.9, 10.47, 9.35], [10.53, 1.12, 1.19], [0.33, 2.19, 6.5], [2.14, 6.92, 0.71], [8.31, 6.51, 6.11], [0.29, 8.61, 7.43], [4.33, 9.9, 7.25], [9.12, 5.01, 10.19], [5.46, 3.81, 1.68], [3.24, 10.2, 1.19]], "Si": [[3.78, 7.2, 8.93], [3.3, 4.26, 8.2], [1.17, 2.79, 9.72], [0.27, 4.15, 4.06], [4.54, 8.45, 3.94], [1.81, 1.82, 6.94], [5.66, 9.03, 7.43], [6.91, 3.06, 1.79], [5.63, 2.45, 9.41], [7.12, 2.55, 6.96], [5.95, 4.13, 4.66], [2.84, 9.79, 7.91], [9.85, 2.11, 2.21], [4.07, 3.63, 2.47], [0.16, 9.64, 3.5], [8.43, 2.52, 10.36], [3.33, 0.65, 10.61], [3.16, 3.73, 5.37], [2.41, 5.4, 0.24], [6.03, 8.52, 10.46], [10.19, 8.47, 8.84], [8.34, 2.62, 4.45], [0.15, 10.07, 6.66], [10.15, 6.86, 3.08], [6.47, 0.59, 0.48]]}}, "density": {"method": "The volume that VASP's r²SCAN+rVV10 gave after the learned potential's quench.", "known_error": "It was 4% from the measured density (root mean square) in 45 oxide glasses and dense films.", "g_per_cm3": 2.69}, "thermal_conductivity": {"method": "Calculated by the harmonic theory of Allen and Feldman, in r²SCAN+rVV10 without spin, by our plane-wave PAW DFT code. That relaxed the cell's atoms again at its volume, to 0.003 eV/Å, and found its force constants by perturbation theory, at 500 eV and Γ. They were interpolated to 4×4×4 wavevectors, with the long-ranged forces of the Born charges. A mode's diffusivity sums its couplings to the others by the heat flux, and we gave that sum's delta function a Gaussian's standard deviation of 1.7 meV, which is four spacings of the lower half of the modes. The modes have Bose–Einstein statistics, and the structure is frozen at every temperature. Anharmonicity, the long free paths of sound waves, any electrons' heat and a film's interfaces are left out.", "known_error": "It usually reads low, and it failed its check on films. For about 55 bulk oxide glasses at room temperature, it gave a median 0.8 of the measured value, and 0.65 to 1.1 for eight in ten. About a quarter of those were measured as diffusivities, which we multiplied by our own heat capacities. For 19 oxide and nitride films the median was 0.8 too, but that range was 0.5 to 1.6, and it predicted the changes between one laboratory's films no better than assuming none. In–Zn and In–Ga–Zn oxides read 0.45 to 0.75, and no oxide of Hf or Zr could be checked. Other temperatures are nearly unchecked, and the cold values can be much lower still, as Si₃N₄'s was at 100 K.", "at_300_k_w_per_m_k": 1.09, "along_x_y_and_z_at_300_k_w_per_m_k": [1.08, 0.989, 1.21], "by_temperature_w_per_m_k": {"100 K": 0.448, "150 K": 0.685, "200 K": 0.862, "250 K": 0.993, "300 K": 1.09, "400 K": 1.23, "500 K": 1.31, "600 K": 1.36}}, "dielectric_response": {"method": "Perturbation theory in r²SCAN+rVV10 by our DFT code, on a shifted 2×2×2 mesh, with the ions' part from the harmonic modes at Γ. One soft mode can dominate that part in a cell.", "known_error": "These weren't themselves checked against measurements. In 356 oxide cells both constants were a median 2% above those of a method in VASP, whose static constant erred by about 25% against measured oxides. That one was 1.6 to 1.8 times too high for five of nine films with much La or Zr, and only 0.4 to 0.6 of the four highest measured constants, those of Nb₂O₅, SrTa₂O₆, LaLuO₃ and a bismuth borate.", "electronic_dielectric_constant": 2.96, "static_dielectric_constant": 6.51, "mean_born_charges_e": {"Al": 2.7, "B": 2.06, "N": -2.15, "O": -1.81, "Si": 3.21}}, "notes_on_the_results": {"caution": ["In this cell, as last relaxed in r²SCAN+rVV10 by our DFT code, boron has only two neighbours within 2 Å at 1 of 4 sites. The learned potential's fast quench often leaves such atoms, which a real glass needn't have. In r²SCAN+rVV10, cells with them typically have a harmonic mode at 1,800 to 2,100 cm⁻¹, which cells without them lack."]}, "run_times": ["r²SCAN+rVV10 relaxation, perturbation theory with a field and Allen–Feldman sums in our DFT code (101 atoms): 406 s on 16 vCPUs (AMD EPYC)."]}